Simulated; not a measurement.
{"formula": "RbTl3Cr2Cl9", "space_group": "P-3m1", "property": "Bader charges", "method": {"name": "r²SCAN+U+rVV10 (U = 1 eV on Cr), with Bader's analysis of the density", "program": "our DFT code", "known_error": "In our tests on over 100 crystals, our DFT code's and VASP's mean charges of an element differed by 0.01 e in the median, and by about 0.3 e at most, in perchlorates, where our DFT code's match a calculation with all the electrons."}, "notes": ["A Bader charge is not an oxidation state: in a salt it's usually smaller, and in an alloy it also counts how the atoms share the space.", "Our own script averages the atoms' charges, and gives any maximum of the density on a bond between two like atoms of a non-metal or metalloid to those atoms.", "The values leave out spin–orbit coupling.", "The remaining notes are on the crystal's structure and ground state.", "In our tests on five chlorides and bromides, the gap in r²SCAN with a U was up to 1.5 eV too narrow.", "r²SCAN+U+rVV10 can choose the wrong magnetic order, or give one to a crystal that really has none."], "caution": "The crystal's structure or ground state is in some doubt; see the notes after the results.", "structure": {"cell": {"a": 6.937, "c": 10.396}, "sites": [["Rb", "1a", 0, 0, 0], ["Tl", "1b", 0, 0, 0.5], ["Tl", "2d", "1/3", "2/3", 0.2533], ["Cr", "2d", "1/3", "2/3", 0.6449], ["Cl", "3f", 0.5, 0, 0.5], ["Cl", "6i", 0.1694, 0.8306, 0.766]], "relaxed_in": "r²SCAN+U+rVV10 (U = 1 eV on Cr)", "starting_structure": "a calculated one from the Alexandria database"}, "values": {"mean_charges_e": {"Rb": 0.88, "Tl": 0.79, "Cr": 1.54, "Cl": -0.7}, "mean_basin_volumes_Å3": {"Rb": 27.4, "Tl": 31.4, "Cr": 9.9, "Cl": 28.3}}, "ground_state": {"method": "r²SCAN+U+rVV10", "program": "our DFT code", "energy_above_hull_meV_per_atom": 65, "magnetic_order": "ferromagnetic", "kind_of_order_is_decided_in_this_method": false}, "notes_on_the_results": {"notes": ["The basins leave out 9% of the cell, where the density is under 0.001 electrons per bohr³.", "The remaining notes are on the crystal's structure and ground state.", "The magnetic order is undecided, since the lowest states are too close to rank with confidence.", "In its magnetic order, a distortion strains the crystal by up to 1.1% and shifts atoms by up to 0.06 Å, which is averaged out in the structure that is given."]}, "run_times": {"this_property": ["Our DFT code, r²SCAN+U+rVV10 single point with Bader charges (15 atoms, 96 k-points, spin-polarised): 42 s on 16 vCPUs (Intel Xeon)."]}}